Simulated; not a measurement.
{"formula": "KMgAlH6", "space_group": "P312", "property": "electric field gradients and quadrupole couplings", "method": {"name": "r²SCAN", "program": "dft", "known_error": "In our tests on 74 crystals, 83 quadrupole couplings of various elements lay typically 10% from the measured ones, and within 25% four times in five, though small ones can be far off."}, "notes": ["The gradients are for atoms at rest. Vzz is the tensor's principal value of largest size. A coupling is the size of eQVzz/h, for the isotope's tabulated quadrupole moment Q (Stone, IAEA, INDC(NDS)-0833, 2021).", "Our tests had no ²H.", "The remaining notes are on the crystal's structure and ground state.", "The gap in r²SCAN is typically 20 to 30% too narrow, by our tests."], "caution": "Some of these results are doubtful; see the notes after them.", "values": {"sites": {"K": {"Vzz_1e21_V_per_m2": -1.98, "asymmetry": 0.0, "isotope": "39K", "quadrupole_coupling_size_MHz": 2.88, "highest_NQR_line_MHz": 1.44}, "Mg": {"Vzz_1e21_V_per_m2": 0.53, "asymmetry": 0.0, "isotope": "25Mg", "quadrupole_coupling_size_MHz": 2.55, "highest_NQR_line_MHz": 0.764}, "Al": {"Vzz_1e21_V_per_m2": 0.131, "asymmetry": 0.0, "Vzz_axis": "along c", "isotope": "27Al", "quadrupole_coupling_size_MHz": 0.465, "highest_NQR_line_MHz": 0.14}, "H": {"Vzz_1e21_V_per_m2": -0.52, "asymmetry": 0.96, "isotope": "2H", "quadrupole_coupling_size_MHz": 0.036, "highest_NQR_line_MHz": 0.036}}}, "structure": {"cell": {"a": 4.906, "c": 5.655}, "sites": [["K", "1a", 0, 0, 0], ["Mg", "1d", "1/3", "2/3", 0.5], ["Al", "1f", "2/3", "1/3", 0.5], ["H", "6l", 0.3902, 0.0282, 0.6775]], "relaxed_in": "r²SCAN", "starting_structure": "a calculated one from the Alexandria database"}, "ground_state": {"method": "r²SCAN", "program": "dft", "energy_above_hull_meV_per_atom": 17, "magnetic_order": "none"}, "notes_on_the_results": {"notes": ["By Löwdin's projections, Al's p orbital along the axis of Vzz holds 0.69 electrons, and the two across it 0.72 each on average. These counts move charge from anions to cations, so they compare only between sites with like neighbours, and to about 0.03 electron. In our tests an imbalance of under 0.2 electron followed the gradient poorly.", "Where the asymmetry is near 1, Vzz's sign and axis say little."]}, "run_times": {"this_property": ["r²SCAN single point with electric field gradients (9 atoms, 448 k-points): 11 s on 4 vCPUs (Intel Xeon).", "r²SCAN single point (9 atoms, 448 k-points): 13 s on 4 vCPUs (Intel Xeon).", "Together these used 96 vCPU-seconds."]}}